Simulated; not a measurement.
{"formula": "Sc5Au4Sn", "space_group": "P4/mmm", "property": "electric field gradients and quadrupole couplings", "method": {"name": "r²SCAN", "program": "dft", "known_error": "These runs use the DFT code's usual PAW data, as the ground state did."}, "notes": ["The gradients are for atoms at rest. Vzz is the tensor's principal value of largest size. A coupling is the size of eQVzz/h, for the isotope's tabulated quadrupole moment Q (Stone, IAEA, INDC(NDS)-0833, 2021). A site's number counts its element's sites in the structure's order.", "Spin–orbit coupling is left out, which can move the gradients at and beside Au and Sn. In our tests it moved some heavy elements' by next to nothing, and Bi's in Bi₂Se₃ by over half.", "The gradients are those of the magnetic state, whose order, uneven filling of the orbitals or slight distortion can give a site a gradient or an asymmetry that the structure's symmetry forbids. Where it makes a site's atoms differ, the largest is given. An NQR line leaves out the hyperfine field of that order, which would split it."], "caution": "Some of these results are doubtful; see the notes after them.", "structure": {"cell": {"a": 3.376, "c": 17.609}, "sites": [["Sc", "1a", 0, 0, 0], ["Sc", "2g", 0, 0, 0.1923], ["Sc", "2g", 0, 0, 0.3856], ["Au", "2h", 0.5, 0.5, 0.0962], ["Au", "2h", 0.5, 0.5, 0.2867], ["Sn", "1d", 0.5, 0.5, 0.5]], "relaxed_in": "r²SCAN", "starting_structure": "a calculated one from the Alexandria database"}, "values": {"sites": {"Sc1": {"Vzz_1e21_V_per_m2": 0.24, "asymmetry": 0.0, "isotope": "45Sc", "quadrupole_coupling_size_MHz": 1.28, "highest_NQR_line_MHz": 0.274}, "Sc2": {"Vzz_1e21_V_per_m2": 0.34, "asymmetry": 0.0, "isotope": "45Sc", "quadrupole_coupling_size_MHz": 1.8, "highest_NQR_line_MHz": 0.385}, "Sc3": {"Vzz_1e21_V_per_m2": 0.28, "asymmetry": 0.0, "isotope": "45Sc", "quadrupole_coupling_size_MHz": 1.49, "highest_NQR_line_MHz": 0.319}, "Au1": {"Vzz_1e21_V_per_m2": -2.36, "asymmetry": 0.0, "Vzz_axis": "along c", "isotope": "197Au", "quadrupole_coupling_size_MHz": 31.2, "highest_NQR_line_MHz": 15.6}, "Au2": {"Vzz_1e21_V_per_m2": 4.1, "asymmetry": 0.0, "Vzz_axis": "along c", "isotope": "197Au", "quadrupole_coupling_size_MHz": 54.2, "highest_NQR_line_MHz": 27.1}, "Sn": {"Vzz_1e21_V_per_m2": -15.1, "asymmetry": 0.0}}}, "ground_state": {"method": "r²SCAN", "program": "dft", "energy_above_hull_meV_per_atom": 51, "magnetic_order": "ferromagnetic", "kind_of_order_is_decided_in_this_method": false}, "notes_on_the_results": {"notes": ["By Löwdin's projections in the DFT code, Au1's d orbitals hold 9.60 electrons, and dxy + dx²−y² − (dxz + dyz)/2 − dz² is 0.00, with z along the axis of Vzz; Au2's d orbitals hold 9.61 electrons, and dxy + dx²−y² − (dxz + dyz)/2 − dz² is 0.00, with z along the axis of Vzz. These counts move charge from anions to cations, so they compare only between sites with like neighbours, and to about 0.03 electron. A positive imbalance makes Vzz more positive, but uneven p orbitals, which aren't counted, often outweigh it.", "The gradient at Au1 and Au2 is less sure than the known error says. Those of linear gold(I) were 11 to 38% too small, and those of square-planar gold(III) up to 1.9 mm/s off, most of all where the measured one is near zero.", "At Sc1, Sc2, Sc3 and Sn, a coarser mesh of k-points may change the gradient by up to a quarter, or by 0.04 × 10²¹ V/m² where it is small.", "The remaining notes are on the crystal's structure and ground state.", "The magnetic order is undecided, since the lowest states are too close to rank with confidence. DFT often gives a metal weak moments that the real one lacks, so this one's may not be real."]}, "run_times": {"this_property": ["r²SCAN single point with electric field gradients (10 atoms, 1,944 k-points, spin-polarised): 3.0 min on 16 vCPUs (Intel Xeon).", "r²SCAN single point with electric field gradients on a coarser k-mesh as a check (10 atoms, 1,014 k-points, spin-polarised): 4.5 min on 4 vCPUs (Intel Xeon).", "r²SCAN single point (10 atoms, 484 k-points, spin-polarised): 34 s on 16 vCPUs (AMD EPYC).", "Together these used 75 vCPU-minutes."]}}